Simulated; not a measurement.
{"material": "amorphous SiO₂/largely crystalline HfO₂ with an oxide layer of 75% Y and 25% P", "family": "dipole layers between amorphous silica and largely crystalline hafnia", "design": {"dopant": "P", "codopant": "Y", "share": 75}, "added_cations_1e14_per_cm2": {"P": 1.81, "Y": 5.44}, "method": "Learned potentials made this structure. NEP89 quenched the two films, and PET-MAD relaxed them, and then, with every mass set to 25 u, melted the middle of the stack at 5000 K, held it at 3200 K for 4.5 ps, cooled it to 1400 K in 9 ps and then to 100 K, and relaxed it. r²SCAN at 500 eV (PAW, Γ point, dipole correction) then relaxed it for up to 12 steps, towards 0.12 eV/Å. Atoms tagged 0 stayed where the potentials put them, and those tagged 2 moved as one body. The undoped stacks' and crystalline oxides' values were calculated beforehand in the DFT code, with the same PAW files. A threshold shift is the vacuum step of a blank, which is the same stack with a layer of HfO₂, less this stack's. In trials with P alone, no chain of bonds joined the silica to the hafnia in 3 of 16 cells. The shift of such a cell is that of two separate faces with the oxide between them, and not of a bonded gate stack.", "check_against_measurements": "This method missed its check: for six elements, differences between mean shifts were 0.32 V off, where 0.25 was allowed and predicting no change gives 0.44. That supports a large change's direction, and not its size. The other quantities are unchecked. No measured shift was compared for P. Measured with Y alone, in other stacks: −0.14 V for 0.1 nm of its oxide, and −0.22 V for 0.7 nm (Zheng et al., IEEE Transactions on Electron Devices, 2022).", "limits": "There is no silicon channel, gate metal or fixed charge, and the layer was put at the interface by hand. The potentials have no explicit long-range electrostatics. PET-MAD's energies favour large dipoles more than r²SCAN's do, so it probably exaggerates differences between layers. The slab's free faces can set its gap. The melt's height is fixed by an assumed volume for each oxide, which the added thickness mostly repeats.", "note": "This is one small glass. Its step scatters from glass to glass by 0.6 to 1.2 V, depending on the layer, so only the mean of many is a prediction. A state's shares are as the DFT code divides it among the atoms, and another division would give other shares.", "zero_of_the_shifts": "The blank only adds HfO₂ to HfO₂, which should shift nothing, yet its vacuum step lies 0.26 ± 0.05 V from that of the stack with no layer, for an unknown cause. So the zero of these shifts is unsure by about that much, and those from the blank were mostly more negative than the measured ones.", "threshold_shift_of_all_cells_V": {"mean": -0.339, "standard_error": 0.076, "cells": 128, "mean_from_the_stack_with_no_layer": -0.074}, "r2SCAN": {"vacuum_step_hafnia_less_silica_eV": -1.533, "slab_gap_eV": 4.564, "highest_filled_state_shares": {"O": 0.95, "Si": 0.0, "Hf": 0.05, "Y": 0.0, "P": 0.0}, "lowest_empty_state_shares": {"O": 0.4, "Si": 0.0, "Hf": 0.59, "Y": 0.0, "P": 0.0}, "threshold_shift_V": -0.037, "largest_force_left_eV_per_angstrom": 0.109, "dopants": {"P": {"effective_coordination_number": 3.92, "oxygen_bond_angstrom": 1.54, "share_of_its_oxygens_on_Si": 0.12, "share_of_its_oxygens_on_Hf": 0.62}, "Y": {"effective_coordination_number": 5.15, "oxygen_bond_angstrom": 2.256, "share_of_its_oxygens_on_Si": 0.28, "share_of_its_oxygens_on_Hf": 0.64}}, "Si_O_Si_bridges": 45, "oxygens_on_one_Si": 7, "O_O_bonds": 0}, "structure_from_the_learned_potentials": {"cell_angstrom": [10.5, 10.5, 30.0], "elements": "O Si Si O O Si Si O O Si O O O O O O Si Si O O O O O Si O O O O O Si O O Si Si Si O O O O O Si O Si O O Si O Si O O O O O O Si Si Si O Si O Si O O O O O Si Si Si O O O O O O O Hf O O Hf Hf O Hf O Hf O O Hf O O O Hf O O Hf O Hf O O Hf O O O O Hf O O O Hf Hf O O O Hf O Hf O Hf O O O Hf O Hf O Hf O O O Hf O O Hf O O Hf O Hf O O O Hf O O O O O O O Y Y Y O Y O O Y O O O Y O O P P O", "tags": "0111011010010010000011001111000001011000110100110100011000110100110110001221211212112121121222211112112222122112222121112112211212111221221121221111111111111111111111", "positions_angstrom": [[3.617, 1.126, 7.594], [0.229, 2.859, 10.96], [8.415, 1.578, 12.201], [8.293, 0.831, 10.722], [2.63, 7.328, 5.767], [6.71, 4.825, 11.151], [2.909, 1.687, 11.846], [6.095, 4.151, 6.004], [6.726, 8.235, 18.581], [1.507, 3.139, 6.39], [9.418, 0.23, 6.221], [1.998, 8.444, 10.134], [2.141, 4.634, 6.151], [0.182, 6.115, 6.213], [6.279, 3.391, 10.408], [10.441, 2.784, 6.058], [6.279, 2.517, 6.195], [1.749, 6.162, 6.543], [7.219, 9.412, 7.073], [8.988, 1.961, 8.144], [6.944, 1.957, 12.749], [9.404, 2.854, 11.935], [2.459, 2.173, 5.493], [8.832, 9.543, 7.174], [6.216, 4.41, 12.656], [4.378, 8.34, 11.268], [0.816, 6.232, 13.744], [1.928, 8.192, 12.615], [9.32, 8.074, 6.778], [2.61, 7.685, 8.863], [4.846, 8.746, 6.534], [6.202, 2.205, 7.794], [6.778, 5.261, 6.995], [0.452, 7.303, 12.584], [9.443, 6.507, 7.149], [0.146, 1.498, 10.046], [9.142, 0.876, 13.502], [1.699, 2.822, 7.985], [9.465, 6.393, 8.781], [7.808, 2.2, 5.743], [0.76, 5.342, 15.066], [5.906, 6.206, 10.808], [3.26, 8.761, 6.311], [0.135, 6.541, 11.187], [5.09, 1.649, 5.478], [9.194, 1.832, 6.519], [3.015, 1.632, 10.112], [2.849, 8.888, 11.419], [9.324, 9.931, 8.672], [8.264, 5.25, 10.908], [3.969, 6.852, 9.177], [2.619, 8.9, 7.788], [6.53, 4.688, 8.495], [1.595, 2.745, 11.811], [5.642, 2.899, 13.029], [3.077, 2.262, 8.621], [6.088, 8.315, 7.44], [6.265, 6.781, 6.95], [9.706, 5.609, 10.217], [0.05, 4.218, 10.073], [3.602, 1.123, 5.963], [4.356, 2.424, 12.161], [8.343, 5.433, 6.65], [1.749, 6.509, 8.151], [6.842, 10.339, 14.615], [5.783, 5.203, 16.143], [5.746, 3.326, 8.872], [9.282, 0.909, 9.392], [5.142, 7.43, 10.131], [5.972, 8.356, 9.073], [3.092, 10.142, 5.46], [4.138, 3.494, 8.721], [4.254, 2.695, 20.328], [0.248, 7.933, 22.516], [0.297, 9.684, 24.471], [2.587, 1.467, 13.687], [1.662, 9.682, 22.996], [4.39, 7.427, 17.327], [4.103, 5.527, 19.482], [6.911, 2.676, 23.014], [3.786, 9.303, 17.917], [5.5, 0.93, 22.526], [2.885, 2.395, 18.915], [0.586, 9.362, 15.259], [9.503, 4.427, 24.106], [1.289, 9.653, 20.909], [8.355, 9.68, 24.536], [0.556, 8.007, 20.032], [6.638, 1.281, 18.724], [8.023, 4.426, 22.728], [10.138, 6.08, 16.059], [6.911, 6.177, 23.014], [3.098, 9.68, 24.53], [8.357, 6.18, 24.536], [1.662, 2.682, 22.993], [1.811, 4.048, 18.748], [5.604, 1.042, 20.388], [0.328, 3.828, 14.724], [9.155, 4.106, 20.041], [6.914, 9.678, 23.01], [2.163, 8.17, 18.612], [4.098, 0.224, 19.301], [5.541, 2.676, 24.487], [5.496, 4.425, 22.528], [1.661, 6.182, 22.996], [2.777, 7.933, 22.712], [6.802, 9.825, 20.841], [8.026, 7.928, 22.723], [9.501, 7.929, 24.106], [5.422, 4.477, 20.363], [9.102, 7.791, 20.214], [5.497, 7.921, 22.527], [8.356, 2.676, 24.54], [9.503, 0.929, 24.105], [5.542, 6.174, 24.487], [0.657, 10.354, 17.019], [0.246, 4.431, 22.515], [6.286, 6.849, 17.046], [0.821, 1.693, 16.222], [9.125, 0.152, 16.458], [0.298, 2.682, 24.472], [0.51, 4.468, 20.3], [6.809, 2.737, 20.839], [4.244, 4.43, 24.108], [5.541, 9.678, 24.477], [5.734, 3.317, 16.537], [6.709, 6.024, 20.888], [2.78, 0.93, 22.71], [10.235, 9.573, 18.728], [4.245, 7.929, 24.108], [1.351, 6.242, 20.802], [7.572, 2.606, 16.68], [0.308, 0.808, 20.297], [2.776, 4.434, 22.712], [0.297, 6.18, 24.473], [7.984, 2.975, 18.894], [0.251, 0.936, 22.514], [4.246, 0.929, 24.107], [1.521, 0.961, 18.713], [1.312, 2.582, 20.797], [8.028, 0.928, 22.72], [7.226, 7.867, 20.437], [3.099, 2.681, 24.523], [3.099, 6.183, 24.528], [2.162, 5.194, 15.877], [4.584, 9.134, 14.585], [9.726, 8.228, 12.947], [9.458, 4.074, 17.433], [5.196, 2.889, 14.615], [9.375, 2.274, 15.45], [2.504, 9.871, 14.286], [2.671, 6.053, 18.008], [2.878, 10.422, 11.917], [2.4, 2.87, 15.284], [0.118, 6.074, 18.517], [9.123, 1.328, 19.401], [8.957, 9.432, 14.487], [6.758, 8.107, 15.552], [8.242, 6.286, 17.605], [6.292, 4.078, 18.552], [7.984, 10.172, 18.237], [5.554, 9.934, 16.775], [3.824, 2.734, 17.156], [5.867, 9.448, 15.33], [9.584, 5.595, 17.452], [2.712, 10.151, 16.551]]}, "structure_after_r2SCAN": {"cell_angstrom": [10.5, 10.5, 30.0], "elements": "O Si Si O O Si Si O O Si O O O O O O Si Si O O O O O Si O O O O O Si O O Si Si Si O O O O O Si O Si O O Si O Si O O O O O O Si Si Si O Si O Si O O O O O Si Si Si O O O O O O O Hf O O Hf Hf O Hf O Hf O O Hf O O O Hf O O Hf O Hf O O Hf O O O O Hf O O O Hf Hf O O O Hf O Hf O Hf O O O Hf O Hf O Hf O O O Hf O O Hf O O Hf O Hf O O O Hf O O O O O O O Y Y Y O Y O O Y O O O Y O O P P O", "tags": "0111011010010010000011001111000001011000110100110100011000110100110110001221211212112121121222211112112222122112222121112112211212111221221121221111111111111111111111", "positions_angstrom": [[3.617, 1.126, 7.594], [0.201, 2.849, 10.934], [8.374, 1.573, 12.134], [8.223, 0.85, 10.661], [2.63, 7.328, 5.767], [6.723, 4.833, 11.137], [2.887, 1.693, 11.805], [6.095, 4.151, 6.004], [6.601, 8.209, 18.37], [1.507, 3.139, 6.39], [9.418, 0.23, 6.221], [1.994, 8.455, 10.116], [2.141, 4.634, 6.151], [0.182, 6.115, 6.213], [6.313, 3.389, 10.398], [10.441, 2.784, 6.058], [6.279, 2.517, 6.195], [1.749, 6.162, 6.543], [7.219, 9.412, 7.073], [8.988, 1.961, 8.144], [6.938, 1.986, 12.74], [9.378, 2.844, 11.915], [2.459, 2.173, 5.493], [8.832, 9.543, 7.174], [6.199, 4.418, 12.633], [4.383, 8.331, 11.257], [0.823, 6.2, 13.601], [1.921, 8.19, 12.563], [9.32, 8.074, 6.778], [2.61, 7.685, 8.863], [4.846, 8.746, 6.534], [6.202, 2.205, 7.794], [6.778, 5.261, 6.995], [0.462, 7.301, 12.478], [9.443, 6.507, 7.149], [0.119, 1.462, 10.063], [9.108, 0.807, 13.383], [1.699, 2.822, 7.985], [9.465, 6.393, 8.781], [7.808, 2.2, 5.743], [0.694, 5.315, 14.91], [5.913, 6.204, 10.791], [3.26, 8.761, 6.311], [0.196, 6.517, 11.091], [5.09, 1.649, 5.478], [9.194, 1.832, 6.519], [2.983, 1.612, 10.086], [2.863, 8.887, 11.385], [9.324, 9.931, 8.672], [8.277, 5.274, 10.933], [3.969, 6.852, 9.177], [2.619, 8.9, 7.788], [6.53, 4.688, 8.495], [1.585, 2.779, 11.751], [5.607, 2.904, 12.96], [3.077, 2.262, 8.621], [6.088, 8.315, 7.44], [6.265, 6.781, 6.95], [9.706, 5.595, 10.191], [-0.002, 4.182, 10.022], [3.602, 1.123, 5.963], [4.347, 2.435, 12.065], [8.343, 5.433, 6.65], [1.749, 6.509, 8.151], [6.739, 10.256, 14.37], [5.654, 5.145, 15.978], [5.746, 3.326, 8.872], [9.26, 0.904, 9.377], [5.146, 7.426, 10.122], [5.972, 8.356, 9.073], [3.092, 10.142, 5.46], [4.138, 3.494, 8.721], [4.154, 2.672, 20.131], [0.115, 7.927, 22.296], [0.164, 9.678, 24.251], [2.556, 1.466, 13.576], [1.53, 9.676, 22.776], [4.286, 7.39, 17.148], [3.971, 5.473, 19.294], [6.779, 2.67, 22.794], [3.706, 9.272, 17.725], [5.367, 0.924, 22.306], [2.743, 2.408, 18.761], [0.5, 9.28, 15.138], [9.37, 4.421, 23.886], [1.164, 9.65, 20.695], [8.222, 9.674, 24.316], [0.437, 8.005, 19.817], [6.484, 1.3, 18.485], [7.89, 4.42, 22.508], [10.051, 6.074, 15.853], [6.778, 6.171, 22.794], [2.965, 9.674, 24.31], [8.224, 6.174, 24.316], [1.529, 2.676, 22.773], [1.672, 4.046, 18.539], [5.489, 1.026, 20.172], [0.262, 3.807, 14.568], [9.037, 4.129, 19.839], [6.782, 9.672, 22.79], [2.038, 8.184, 18.392], [4.004, 0.153, 19.132], [5.408, 2.67, 24.267], [5.363, 4.419, 22.308], [1.528, 6.176, 22.776], [2.645, 7.927, 22.492], [6.702, 9.824, 20.616], [7.893, 7.922, 22.503], [9.369, 7.923, 23.886], [5.318, 4.458, 20.162], [8.984, 7.751, 19.991], [5.364, 7.915, 22.307], [8.223, 2.67, 24.32], [9.371, 0.923, 23.885], [5.409, 6.168, 24.267], [0.552, 10.325, 16.853], [0.113, 4.425, 22.294], [6.169, 6.797, 16.84], [0.734, 1.645, 16.016], [9.035, 0.131, 16.268], [0.166, 2.676, 24.252], [0.389, 4.47, 20.092], [6.709, 2.72, 20.629], [4.112, 4.424, 23.888], [5.408, 9.672, 24.257], [5.636, 3.266, 16.43], [6.574, 6.026, 20.672], [2.647, 0.924, 22.49], [10.095, 9.573, 18.554], [4.112, 7.923, 23.888], [1.233, 6.241, 20.588], [7.5, 2.594, 16.504], [0.174, 0.794, 20.085], [2.643, 4.428, 22.492], [0.165, 6.174, 24.252], [7.904, 2.975, 18.688], [0.118, 0.93, 22.294], [4.113, 0.923, 23.887], [1.398, 0.963, 18.525], [1.193, 2.573, 20.586], [7.896, 0.922, 22.5], [7.116, 7.859, 20.223], [2.966, 2.675, 24.303], [2.966, 6.177, 24.307], [2.082, 5.17, 15.739], [4.466, 9.072, 14.409], [9.715, 8.207, 12.808], [9.375, 4.072, 17.237], [5.108, 2.852, 14.518], [9.292, 2.26, 15.254], [2.407, 9.872, 14.179], [2.561, 6.045, 17.818], [2.875, 10.418, 11.852], [2.33, 2.865, 15.159], [0.009, 6.089, 18.305], [8.992, 1.317, 19.175], [8.869, 9.365, 14.337], [6.647, 8.049, 15.352], [8.143, 6.279, 17.371], [6.217, 4.09, 18.37], [7.821, 10.18, 17.999], [5.472, 9.908, 16.557], [3.711, 2.719, 17.025], [5.766, 9.391, 15.116], [9.489, 5.594, 17.24], [2.63, 10.162, 16.397]]}, "run_times": ["melt and quench of 2 cells with the learned potential PET-MAD, 64 runs (166 atoms): 2,109 to 5,119 s each on 4 vCPUs (AMD EPYC, Intel Xeon).", "r²SCAN relaxation, 128 runs (166 atoms): 110 to 1,414 s each on 16 vCPUs (AMD EPYC, Intel Xeon).", "HSE06 single point, 4 runs (166 atoms): 738 to 1,141 s each on 16 vCPUs (Intel Xeon)."]}